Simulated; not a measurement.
{"formula": "DyAsO4", "space_group": "I4_1/amd", "property": "effective masses", "method": {"name": "r²SCAN without spin–orbit coupling or phonons, as the bare bands' conductivity masses, averaged over each edge's carriers at 300 K", "program": "Our DFT code and BoltzTraP2 26.3.1"}, "notes": ["A carrier's mass is the harmonic mean over directions.", "The distance to the next band is the least at one k-point, among the states within 0.1 eV of the edge.", "Real 4f levels, which are left out, can lie within the gap, and then take the place of a band edge.", "The remaining notes are on the crystal's structure and ground state.", "Dy is calculated as trivalent, with its 4f electrons held in the core, so their moment and levels are left out. Its PAW file is pslibrary's, regenerated with an added f projector that was set by agreement with VASP.", "The gap in r²SCAN is usually too narrow, but the 4f levels that are left out, above all Pr's and Tb's, can really lie inside a wide gap, and make the real one narrower still."], "caution": "Some of these results are doubtful; see the notes after them.", "values": {"electron_mass_mₑ": 0.47, "electron_masses_by_direction_mₑ": {"in the ab plane": 0.49, "along c": 0.44}, "electron_density_of_states_mass_mₑ": 0.46, "effective_density_of_conduction_states_at_300_K_per_cm3": 7.8e+18, "conduction_bottom_at": "Γ", "distance_to_the_next_conduction_band_eV": 1.93, "hole_mass_mₑ": 3.1, "hole_masses_by_direction_mₑ": {"in the ab plane": 2.5, "along c": 6.0}, "hole_density_of_states_mass_mₑ": 5.7, "effective_density_of_valence_states_at_300_K_per_cm3": 3.4e+20, "valence_top_at": "Γ", "distance_to_the_next_valence_band_eV": 0.01}, "structure": {"origin_choice": 2, "cell": {"a": 7.058, "c": 6.285}, "sites": [["Dy", "4a", 0, 0.75, 0.125], ["As", "4b", 0, 0.25, 0.375], ["O", "16h", 0, 0.0684, 0.2005]], "relaxed_in": "r²SCAN", "starting_structure": "a measured one from the Crystallography Open Database"}, "ground_state": {"method": "r²SCAN", "program": "our DFT code", "energy_above_hull_meV_per_atom": 0, "magnetic_order_without_4f_moments": "none"}, "notes_on_the_results": {"on_the_method": {"known_error": "We have no test on bands as narrow as its holes', whose masses depend strongly on the functional, and whose real carriers often hop as small polarons."}}, "run_times": {"this_property": ["Our DFT code, r²SCAN single point with band energies, 3 runs (12 atoms, 4×4×4 k-mesh): from 6 s (bands at 1 k-point) to 9 s (bands at 40 k-points) on 4 vCPUs (AMD EPYC), summing to 23 s.", "Our DFT code, r²SCAN single point with band energies, 4 runs (12 atoms, 4×4×4 k-mesh): from 8 s (bands at 257 k-points) to 15 s (bands at 320 k-points) on 16 vCPUs (AMD EPYC), summing to 40 s.", "BoltzTraP2, band interpolation and Boltzmann transport (12 atoms, 8 bands, 510 irreducible k-points): 21 s on 4 vCPUs (AMD EPYC).", "Together these used 14 vCPU-minutes."]}}